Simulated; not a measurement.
{"formula": "Fe2CoGa", "space_group": "F-43m", "property": "magnetic ground state among collinear orders", "method": {"name": "r²SCAN", "program": "dft", "known_error": "On metals of V to Ni other than oxides and halides in our tests, it told rightly whether a magnet has a net moment or is an antiferromagnet in 82 of 96, made strong magnets' net moments 14% too large on average, and gave moments to 13 of 22 that have no magnetic order. Its competing phases and elements may have used any of our builds. Put on one zero, their energies agreed within 0.13 meV per atom in nine of ten, but about one magnetic run in fifty ended in another state."}, "notes": ["The moments are spins alone, and a site's is that within a sphere whose radius is about 0.4 of its atom's shortest bond.", "A label such as Fe1 counts that element's sites, in the structure's order.", "Moments that are too large can reverse the polarisation's sign, as they do in iron.", "r²SCAN puts the magnetic metals Cr, Fe and Co too low in energy beside many of their compounds, so one that has been made can seem unstable, most of all where that element is among its competing phases.", "In our tests r²SCAN made most magnetic metals' net moments too large, a few by over half. A weak moment can be several times too large, and even a large one may not be real."], "caution": "Some of these results are doubtful; see the notes after them.", "structure": {"cell": {"a": 5.728}, "sites": [["Fe", "4a", 0, 0, 0], ["Fe", "4c", 0.25, 0.25, 0.25], ["Co", "4b", 0.5, 0.5, 0.5], ["Ga", "4d", 0.75, 0.75, 0.75]], "relaxed_in": "r²SCAN", "starting_structure": "a calculated one from the Materials Project"}, "values": {"magnetic_order": "ferromagnetic", "kind_of_order_is_decided_in_this_method": true, "net_moment_μB_per_formula_unit": 6.42, "magnetisation_T": 1.59, "site_moments_μB": {"Fe1": 2.51, "Fe2": 2.79, "Co": 1.54, "Ga": -0.08}, "spin_polarisation_at_fermi_level_percent": -51, "list_of_orders": [{"order": "parallel spins", "energy_meV_per_magnetic_atom": 0}, {"order": "spins opposed in 1/4 of the Fe1–Fe2 pairs at 2.48 Å and 1/3 of the Co–Fe1 pairs at 2.86 Å", "energy_meV_per_magnetic_atom": 95}, {"order": "spins opposed in 1/4 of the Fe1–Fe2 pairs at 2.48 Å and half of the Co–Fe1 pairs at 2.86 Å", "energy_meV_per_magnetic_atom": 107}]}, "measured": ["Measured on Fe2CoGa (L2_1, Fm-3m): saturation moment per atom 1.27 μB."], "ground_state": {"method": "r²SCAN", "program": "dft", "energy_above_hull_meV_per_atom": 69}, "notes_on_the_results": {"notes": ["By their coarse meshes of k-points, the list's energies can be several meV off.", "The polarisation is averaged over about 0.1 eV, and is negative since it favours the minority spin.", "This is the lowest state found from 12 collinear starts. The list's distances and energies, per Fe or Co atom, are from rougher runs with fewer k-points, on the structure relaxed from parallel spins. With the two compared states relaxed and with the full k-points, the best other state of short period (spins opposed in 1/4 of the Fe1–Fe2 pairs at 2.48 Å and half of Co–Fe1 at 2.86 Å) lies 104 meV per Fe or Co atom higher. An order that turns over less often, as with two layers up and two down, or unevenly, as with one spin in four, lies closer to parallel spins, at +73 meV per Fe or Co atom with the full k-points, but isn't counted as the best other state. The list leaves out further states, from +171 up."]}}